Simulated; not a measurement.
{"formula": "Rh(NH3)3Cl3", "space_group": "P2_1/m", "property": "electric field gradients and quadrupole couplings", "method": {"name": "r²SCAN+rVV10", "program": "dft", "known_error": "In our tests on 74 crystals, 83 quadrupole couplings of various elements lay typically 10% from the measured ones, and within 25% four times in five, though small ones can be far off."}, "notes": ["The gradients are for atoms at rest. Vzz is the tensor's principal value of largest size. A coupling is the size of eQVzz/h, for the isotope's tabulated quadrupole moment Q (Stone, IAEA, INDC(NDS)-0833, 2021). A site's number counts its element's sites in the structure's order.", "Our tests had no ²H, and no ¹⁴N in a molecule. Where water or a CH₃, NH₃ or NH₄ group turns, a measured coupling is an average, and can be far smaller.", "The remaining notes are on the crystal's structure and ground state.", "In a crystal of molecules, the gap in r²SCAN+rVV10 was typically 35 to 45% narrower than by G₀W₀ in our tests."], "structure": {"cell": {"a": 5.397, "b": 9.775, "c": 6.46, "beta": 94.13}, "sites": [["Rh", "2e", 0.0099, 0.25, 0.2855], ["N", "2e", 0.1949, 0.25, 0.0195], ["N", "4f", 0.245, 0.0995, 0.4043], ["H", "2e", 0.066, 0.25, 0.8953], ["H", "4f", 0.2155, 0.0111, 0.3217], ["H", "4f", 0.2188, 0.0765, 0.5557], ["H", "4f", 0.305, 0.1658, 0.009], ["H", "4f", 0.4279, 0.1245, 0.396], ["Cl", "2e", 0.7979, 0.25, 0.5971], ["Cl", "4f", 0.2549, 0.5764, 0.8596]], "relaxed_in": "r²SCAN+rVV10", "starting_structure": "a measured one from the Crystallography Open Database"}, "values": {"sites": {"Rh": {"Vzz_1e21_V_per_m2": 0.61, "asymmetry": 0.71}, "N1": {"Vzz_1e21_V_per_m2": -2.11, "asymmetry": 0.16, "isotope": "14N", "quadrupole_coupling_size_MHz": 1.04, "highest_NQR_line_MHz": 0.824}, "N2": {"Vzz_1e21_V_per_m2": -2.57, "asymmetry": 0.07, "isotope": "14N", "quadrupole_coupling_size_MHz": 1.27, "highest_NQR_line_MHz": 0.974}, "H1": {"Vzz_1e21_V_per_m2": 3.18, "asymmetry": 0.04, "isotope": "2H", "quadrupole_coupling_size_MHz": 0.22, "highest_NQR_line_MHz": 0.167}, "H2": {"Vzz_1e21_V_per_m2": 3.28, "asymmetry": 0.05, "isotope": "2H", "quadrupole_coupling_size_MHz": 0.227, "highest_NQR_line_MHz": 0.173}, "H3": {"Vzz_1e21_V_per_m2": 3.24, "asymmetry": 0.06, "isotope": "2H", "quadrupole_coupling_size_MHz": 0.224, "highest_NQR_line_MHz": 0.171}, "H4": {"Vzz_1e21_V_per_m2": 3.32, "asymmetry": 0.02, "isotope": "2H", "quadrupole_coupling_size_MHz": 0.23, "highest_NQR_line_MHz": 0.173}, "H5": {"Vzz_1e21_V_per_m2": 3.25, "asymmetry": 0.02, "isotope": "2H", "quadrupole_coupling_size_MHz": 0.224, "highest_NQR_line_MHz": 0.169}, "Cl1": {"Vzz_1e21_V_per_m2": 13.7, "asymmetry": 0.1, "Vzz_axis": "towards a neighbouring Rh", "isotope": "35Cl", "quadrupole_coupling_size_MHz": 27.0, "highest_NQR_line_MHz": 13.5}, "Cl2": {"Vzz_1e21_V_per_m2": 15.7, "asymmetry": 0.1, "Vzz_axis": "towards a neighbouring Rh", "isotope": "35Cl", "quadrupole_coupling_size_MHz": 31.0, "highest_NQR_line_MHz": 15.5}}}, "ground_state": {"method": "r²SCAN+rVV10", "program": "dft", "energy_above_hull_meV_per_atom": 0, "magnetic_order": "none"}, "notes_on_the_results": {"notes": ["By Löwdin's projections, Cl1's p orbital along the axis of Vzz holds 1.69 electrons, and the two across it 1.93 each on average; Cl2's p orbital along the axis of Vzz holds 1.67 electrons, and the two across it 1.94 each on average. These counts move charge from anions to cations, so they compare only between sites with like neighbours, and to about 0.03 electron. In our tests such counts followed large changes of a gradient, but not always those of about 10%.", "The remaining notes are on the crystal's structure and ground state.", "Its volume ends 5% smaller than in the measured structure from which it began. The calculation leaves out thermal and zero-point expansion."]}, "run_times": {"this_property": ["r²SCAN+rVV10 single point with electric field gradients (32 atoms, 120 k-points): 12 s on 16 vCPUs (Intel Xeon).", "r²SCAN+rVV10 single point (32 atoms, 120 k-points): 16 s on 16 vCPUs (Intel Xeon).", "Together these used 7.5 vCPU-minutes."]}}